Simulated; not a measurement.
{"formula": "Li2CuW2O8", "space_group": "P-1", "property": "effective masses", "method": {"name": "r²SCAN without spin–orbit coupling or phonons, as the bare bands' conductivity masses, averaged over each edge's carriers at 300 K", "program": "The DFT code and BoltzTraP2 26.3.1", "known_error": "We have no test on magnets or on bands as narrow as its electrons' and holes', whose masses depend strongly on the functional, and whose real carriers often hop as small polarons."}, "notes": ["A carrier's mass is the harmonic mean over directions.", "The distance to the next band is the least at one k-point, among the states within 0.1 eV of the edge.", "The moments are held in their order, which a real crystal may have lost at 300 K. Another order, even of nearly the same energy, can halve or double a heavy mass.", "Values are capped at 50 mₑ. A heavier mass is only rough, and the interpolation's noise can make it far too light.", "The remaining notes are on the crystal's structure and ground state.", "r²SCAN can choose the wrong magnetic order, or give one to a crystal that really has none."], "caution": "Some of these results are doubtful; see the notes after them.", "structure": {"cell": {"a": 4.992, "b": 5.451, "c": 5.873, "alpha": 71.35, "beta": 85.11, "gamma": 66.62}, "sites": [["Li", "2i", 0.4394, 0.0782, 0.2272], ["Cu", "1a", 0, 0, 0], ["W", "2i", 0.2243, 0.5395, 0.6616], ["O", "2i", 0.1599, 0.2926, 0.4309], ["O", "2i", 0.223, 0.229, 0.9102], ["O", "2i", 0.2603, 0.7511, 0.8234], ["O", "2i", 0.3549, 0.721, 0.3556]], "relaxed_in": "r²SCAN", "starting_structure": "a measured one from the Crystallography Open Database"}, "values": {"electron_mass_mₑ": 7.4, "electron_masses_by_direction_mₑ": {"at 6° from [10−1]": 3.0, "at 12° from b": 18, "at 9° from [1−11]": "over 50"}, "electron_density_of_states_mass_mₑ": 10, "effective_density_of_conduction_states_at_300_K_per_cm3": 8.4e+20, "distance_to_the_next_conduction_band_of_its_spin_eV": 1.69, "hole_mass_mₑ": 3.9, "hole_masses_by_direction_mₑ": {"at 9° from [1−11]": 1.8, "at 9° from [1−1−1]": 6.7, "at 5° from [110]": 18}, "hole_density_of_states_mass_mₑ": 6.2, "effective_density_of_valence_states_at_300_K_per_cm3": 3.8e+20, "distance_to_the_next_valence_band_of_its_spin_eV": 0.11}, "ground_state": {"method": "r²SCAN", "program": "dft", "energy_above_hull_meV_per_atom": 0, "magnetic_order": "antiferromagnetic"}, "notes_on_the_results": {"notes": ["Electrons: 3.02 mₑ at 6° from [10−1], 18.0 at 12° from b and 60 at 9° from [1−11], with a harmonic mean of 7.44. Their density-of-states mass, with all bands and valleys, is 10.4 mₑ. At the edge's own wavevector, the next band of its spin lies 2.18 eV higher. Among the states within 0.1 eV of the edge, that vertical distance falls to about 1.69 eV.", "The gap of these bands, 1.46 eV, is well under HSE06's, 3.71, but HSE06 can overstate the gaps of such compounds, so either may be the nearer.", "The magnetic cell is twice as large as the crystal's primitive cell. That folds the bands, so the next band can be the same one, brought from another wavevector.", "The remaining notes are on the crystal's structure and ground state.", "Without a U, the gap in r²SCAN of a compound with moments on an open d shell can be several times too narrow."]}, "run_times": {"this_property": ["r²SCAN single point with band energies, 5 runs (26 atoms, 168 k-points, spin-polarised): from 23 s (bands at 7 k-points) to 60 s (bands at 305 k-points) on 16 vCPUs (AMD EPYC), summing to 3.9 min.", "BoltzTraP2, band interpolation and Boltzmann transport (26 atoms, 8 bands, 386 irreducible k-points): 9 s on 4 vCPUs (AMD EPYC).", "Together these used 62 vCPU-minutes."]}}